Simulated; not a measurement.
{"formula": "K4Ac3PuO8", "space_group": "R-3m", "property": "band gap", "method": {"name": "HSE06, without phonons or spin–orbit coupling", "program": "dft", "known_error": "We have no test on such magnets, and in our tests on four magnetic dioxides of actinides HSE06 missed the measured gap by 0.3 eV on average."}, "notes": ["Whether the gap is direct is left open, since the calculated cell is nearly 4 copies of a smaller one, whose bands it folds together.", "Spin–orbit coupling, which is left out, splits a partly filled f shell, and may change this gap markedly.", "The remaining notes are on the crystal's structure and ground state.", "A partly filled 5f shell has several states in r²SCAN, and a calculation can end in one that is up to 0.1 eV per atom above the lowest, with another gap and another ranking of the magnetic orders.", "r²SCAN puts the filled 5f levels of plutonium too high and the empty ones too low, so the real gap may be much wider than r²SCAN's, as it was by 1.5 to 2 eV in our tests of three dioxides.", "r²SCAN can choose the wrong magnetic order, or give one to a crystal that really has none."], "caution": "The crystal's structure or ground state is in some doubt; see the notes after the results.", "values": {"band_gap_eV": 2.38, "gap_type": null, "least_direct_gap_eV": null, "band_gap_with_spin_orbit_eV": null}, "structure": {"cell": {"a": 7.583, "c": 18.749}, "sites": [["K", "3a", 0, 0, 0], ["K", "9e", 0.5, 0, 0], ["Ac", "9d", 0.5, 0, 0.5], ["Pu", "3b", 0, 0, 0.5], ["O", "6c", 0, 0, 0.2331], ["O", "18h", 0.1603, 0.8397, 0.5648]], "relaxed_in": "r²SCAN", "starting_structure": "a calculated one from the Alexandria database"}, "ground_state": {"method": "r²SCAN", "program": "dft", "energy_above_hull_meV_per_atom": 30, "band_gap_eV": 0.99, "band_gap_with_spin_orbit_eV": 0.74, "magnetic_order": "ferromagnetic", "kind_of_order_is_decided_in_this_method": false}, "notes_on_the_results": {"notes": ["HSE06 with spin–orbit coupling isn't set up here for magnets. The change that the coupling makes in r²SCAN would leave a gap of 2.13 eV, but what it does to this partly filled shell there needn't hold in HSE06.", "The remaining notes are on the crystal's structure and ground state.", "The ground state's moments on plutonium are the spins alone, without the orbital moments that spin–orbit coupling brings. The real moments on plutonium, and their order, may be quite different, or they may vanish.", "The magnetic order is undecided, since the lowest states are too close to rank with confidence. The spins lie 7.6 Å or more apart and hardly couple, so they would be paramagnetic at all but the lowest temperatures.", "A distortion to a lower symmetry shifts atoms by up to 0.01 Å, which is averaged out in the structure that is given."]}, "run_times": {"this_property": ["HSE06 single point with band energies, 2 runs (16 atoms, 3×3×3 k-mesh, bands at 7 k-points, spin-polarised): 7.4 to 12 min each on 32 vCPUs (Intel Xeon).", "PBEsol+U single point, 2 runs (16 atoms, 2×2×2 k-mesh, spin-polarised): 20 to 37 s each on 4 vCPUs (Intel Xeon).", "PBEsol+U search for the lowest filling of the orbitals (16 atoms, 2×2×2 k-mesh, spin-polarised, light settings): 1.7 min on 4 vCPUs (Intel Xeon).", "Together these used 11 vCPU-hours."]}}